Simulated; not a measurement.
{"formula": "Mn2Ni2GeSi", "space_group": "Pmc2_1", "property": "plasma frequency and Fermi velocity", "method": {"name": "r²SCAN", "program": "The DFT code and BoltzTraP2 26.3.1", "known_error": "In our tests on 28 metals, its plasma frequencies missed the measured ones by 13% in the median and were mostly too high, most of all in the magnets Fe and FeSn, at 1.7 and 2.6 times the measured."}, "notes": ["BoltzTraP2 interpolated the bands from 594 irreducible k-points. The sums over the Fermi surface are at 300 K, without spin–orbit coupling. The plasma frequency is Drude's, unscreened. All electrons are taken to have one mean free path λ, which isn't calculated. Correlations that make electrons heavier are left out.", "These are the figures of the magnetic order that is given, and can change much with that order.", "The remaining notes are on the crystal's structure and ground state.", "r²SCAN can give a metal moments that are too large, or that the real one lacks, and can choose the wrong order.", "r²SCAN's large moments on Mn made several metals' volumes over 5% too large in our tests."], "values": {"plasma_frequency_eV": 3.11, "rms_fermi_velocity_1e5_m_per_s": 3.72, "resistivity_times_mean_free_path_1e-16_ohm_m2": 24.1, "lowest_plasma_frequency_eV": 3.02, "highest_plasma_frequency_eV": 3.24, "resistivity_times_mean_free_path_along_best_axis_1e-16_ohm_m2": 21.6, "resistivity_times_mean_free_path_along_worst_axis_1e-16_ohm_m2": 26.7, "spin_polarisation_of_current_percent": 75}, "structure": {"cell": {"a": 3.588, "b": 6.96, "c": 6.031}, "sites": [["Mn", "2a", 0, 0.074, 0], ["Mn", "2b", 0.5, 0.4194, 0.0607], ["Ni", "2a", 0, 0.3022, 0.3809], ["Ni", "2b", 0.5, 0.182, 0.6631], ["Ge", "2a", 0, 0.378, 0.7661], ["Si", "2b", 0.5, 0.1207, 0.2892]], "relaxed_in": "r²SCAN", "starting_structure": "a calculated one from the Materials Project"}, "ground_state": {"method": "r²SCAN", "program": "dft", "energy_above_hull_meV_per_atom": 10, "magnetic_order": "ferromagnetic"}, "notes_on_the_results": {"notes": ["The plasma frequency is 3.24 eV along c, 3.08 along b and 3.02 along a, with a root mean square of 3.11.", "The resistivity times λ is 21.6 × 10⁻¹⁶ Ω m² along c, 24.6 along a and 26.7 along b, with a harmonic mean of 24.1.", "The mean plasma frequency is 2.91 eV for the majority spin and 1.10 eV for the minority spin, which add in squares. In these sums the two spins have 0.12 and 0.22 states per eV and atom, with root-mean-square velocities of 5.94 and 1.62 × 10⁵ m/s. With one relaxation time, the current's spin polarisation is 75%, in favour of the majority spin."]}, "run_times": {"this_property": ["r²SCAN single point with band energies, 6 runs (12 atoms, 588 k-points, spin-polarised): from 31 s (bands at 96 k-points) to 90 s (bands at 297 k-points) on 16 vCPUs, summing to 6.3 min.", "BoltzTraP2, band interpolation and Boltzmann transport, 3 runs (12 atoms): from 10 s (12 bands, 96 irreducible k-points) to 13 s (13 bands, 594 irreducible k-points) on 4 vCPUs (AMD EPYC), summing to 34 s.", "Together these used 1.7 vCPU-hours."]}}